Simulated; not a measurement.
{"formula": "Ca2Pd2Zn3", "space_group": "C2/m", "property": "plasma frequency and Fermi velocity", "method": {"name": "r²SCAN", "program": "The DFT code and BoltzTraP2 26.3.1", "known_error": "In our tests on 28 metals, its plasma frequencies missed the measured ones by 13% in the median and were mostly too high, most of all in the magnets Fe and FeSn, at 1.7 and 2.6 times the measured."}, "notes": ["BoltzTraP2 interpolated the bands from 3289 irreducible k-points. The sums over the Fermi surface are at 300 K, without spin–orbit coupling. The plasma frequency is Drude's, unscreened. All electrons are taken to have one mean free path λ, which isn't calculated. Correlations that make electrons heavier are left out."], "structure": {"cell": {"a": 10.24, "b": 4.149, "c": 7.108, "beta": 114.74}, "sites": [["Ca", "4i", 0.3606, 0, 0.234], ["Pd", "4i", 0.367, 0, 0.7975], ["Zn", "2a", 0, 0, 0], ["Zn", "4i", 0.146, 0, 0.4358]], "relaxed_in": "r²SCAN", "starting_structure": "a calculated one from the Alexandria database"}, "values": {"plasma_frequency_eV": 4.95, "rms_fermi_velocity_1e5_m_per_s": 6.37, "resistivity_times_mean_free_path_1e-16_ohm_m2": 13.9, "lowest_plasma_frequency_eV": 4.16, "highest_plasma_frequency_eV": 5.31, "resistivity_times_mean_free_path_along_best_axis_1e-16_ohm_m2": 12.4, "resistivity_times_mean_free_path_along_worst_axis_1e-16_ohm_m2": 17.8}, "ground_state": {"method": "r²SCAN", "program": "dft", "energy_above_hull_meV_per_atom": 12, "magnetic_order": "none"}, "notes_on_the_results": {"notes": ["The plasma frequency is 5.31 eV along b, 5.29 at 22° from the normal to the ab plane and 4.16 at 4° from [10−1], with a root mean square of 4.95. On their own k-mesh, these sums have 0.45 states per eV and atom at the Fermi level.", "The resistivity times λ is 12.4 × 10⁻¹⁶ Ω m² along b, 12.7 at 22° from [101] and 17.8 along [10−1], with a harmonic mean of 13.9."]}, "run_times": {"this_property": ["r²SCAN single point with band energies, 8 runs (7 atoms, 384 k-points): from 7 s (bands at 144 k-points) to 26 s (bands at 1,645 k-points) on 16 vCPUs (AMD EPYC), summing to 2.1 min.", "BoltzTraP2, band interpolation and Boltzmann transport, 3 runs (7 atoms, 4 bands): from 11 s (144 irreducible k-points) to 13 s (1,102 irreducible k-points) on 4 vCPUs (AMD EPYC), summing to 36 s.", "BoltzTraP2, band interpolation and Boltzmann transport (7 atoms, 4 bands, 3,289 irreducible k-points): 29 s on 32 vCPUs (AMD EPYC).", "Together these used 52 vCPU-minutes."]}}